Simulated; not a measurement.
{"formula": "CsLiTeI6", "space_group": "P312", "property": "electric field gradients and quadrupole couplings", "method": {"name": "r²SCAN+rVV10", "program": "dft", "known_error": "In our tests on 74 crystals, 83 quadrupole couplings of various elements lay typically 10% from the measured ones, and within 25% four times in five, though small ones can be far off."}, "notes": ["The gradients are for atoms at rest. Vzz is the tensor's principal value of largest size. A coupling is the size of eQVzz/h, for the isotope's tabulated quadrupole moment Q (Stone, IAEA, INDC(NDS)-0833, 2021).", "Spin–orbit coupling is left out, which can move the gradients at and beside Te and I. In our tests it moved some heavy elements' by next to nothing, and Bi's in Bi₂Se₃ by over half.", "The remaining notes are on the crystal's structure and ground state.", "The gap of a halide in r²SCAN+rVV10 is typically 25 to 35% too narrow, by our tests.", "With spin–orbit coupling a gap in r²SCAN+rVV10 is usually too narrow, so it needn't be nearer the real one than the gap without."], "structure": {"cell": {"a": 7.519, "c": 8.654}, "sites": [["Cs", "1a", 0, 0, 0], ["Li", "1d", "1/3", "2/3", 0.5], ["Te", "1f", "2/3", "1/3", 0.5], ["I", "6l", 0.3605, -0.0016, 0.6967]], "relaxed_in": "r²SCAN+rVV10", "starting_structure": "a calculated one from the Alexandria database"}, "values": {"sites": {"Cs": {"Vzz_1e21_V_per_m2": -4.89, "asymmetry": 0.0, "isotope": "133Cs", "quadrupole_coupling_size_MHz": 0.405, "highest_NQR_line_MHz": 0.087}, "Li": {"Vzz_1e21_V_per_m2": 0.0}, "Te": {"Vzz_1e21_V_per_m2": -0.118, "asymmetry": 0.0}, "I": {"Vzz_1e21_V_per_m2": 61.2, "asymmetry": 0.17, "Vzz_axis": "towards a neighbouring Te", "isotope": "127I", "quadrupole_coupling_size_MHz": 1018, "highest_NQR_line_MHz": 304}}}, "ground_state": {"method": "r²SCAN+rVV10", "program": "dft", "energy_above_hull_meV_per_atom": 88, "magnetic_order": "none"}, "notes_on_the_results": {"notes": ["By Löwdin's projections, I's p orbital along the axis of Vzz holds 1.48 electrons, and the two across it 1.92 each on average. These counts move charge from anions to cations, so they compare only between sites with like neighbours, and to about 0.03 electron. In our tests such counts followed large changes of a gradient, but not always those of about 10%.", "At Li, Vzz is under 0.005 in size, and is counted as zero."]}, "run_times": {"this_property": ["r²SCAN+rVV10 single point with electric field gradients (9 atoms, 5×5×5 k-mesh): 15 s on 4 vCPUs (AMD EPYC).", "r²SCAN+rVV10 single point (9 atoms, 5×5×5 k-mesh): 19 s on 4 vCPUs (AMD EPYC).", "Together these used 2.3 vCPU-minutes."]}}